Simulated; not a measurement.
{"series": "Ge on Al's site in AlN, at each charge, as a scatterer of heat", "what_changes": "the charge", "about": "These values are gathered from the members' own records, and the series may have further members that aren't given here. A pair of members is compared in the methods that have both. The methods disagree on it if two put it in opposite orders, each by more than any stated margin, and it's otherwise too close to tell if one is within that margin. Signs are counted likewise. A percentage is null where the mean size is within the margin. Agreement between methods doesn't show that they're right.", "quantities": [{"quantity": "the thermal resistivity that 1e20 defects per cm³ add at 300 K, in m K/kW", "methods_and_checks": ["Each value is from VASP's force constants in that method, our T-matrix for one defect, and phono3py's Boltzmann equation, with our own sum over the three lowest branches. HSE06 and PBEsol take part of their force constants from r²SCAN, so the three aren't independent. Scattering by free carriers is left out, and for dopants that give them the measured added resistivity is typically four times r²SCAN's. For other impurities r²SCAN's is typically off by a factor of 1.6, either way. Both missed our pass mark of 1.5. Defects nearly always lower the conductivity, so the tally of signs says little here."], "members": [{"member": "a charge of +1", "r²SCAN": 2.47, "HSE06": 2.44, "PBEsol": 2.68}, {"member": "a charge of −1", "r²SCAN": 7.02, "HSE06": 7.05, "PBEsol": 7.71}], "agreement": {"all methods": {"on_each_member's_sign": {"agree": 2, "disagree": 0}, "on_each_pair's_order": {"agree": 1, "disagree": 0}}, "HSE06 against r²SCAN": {"on_each_member's_sign": {"agree": 2, "disagree": 0}, "on_each_pair's_order": {"agree": 1, "disagree": 0}, "mean_difference": 0.0, "mean_absolute_difference_as_percent_of_the_mean_size": 0.6, "mean_absolute_difference_in_changes_between_members_as_percent_of_their_mean_size": 1.3}, "PBEsol against r²SCAN": {"on_each_member's_sign": {"agree": 2, "disagree": 0}, "on_each_pair's_order": {"agree": 1, "disagree": 0}, "mean_difference": 0.45, "mean_absolute_difference_as_percent_of_the_mean_size": 9.5, "mean_absolute_difference_in_changes_between_members_as_percent_of_their_mean_size": 10.5}}}, {"quantity": "the fall in the conductivity, as a mean over directions, at 300 K with 1e20 defects per cm³, in per cent", "methods_and_checks": ["Each value is from VASP's force constants in that method, our T-matrix for one defect, and phono3py's Boltzmann equation, with our own sum over the three lowest branches. HSE06 and PBEsol take part of their force constants from r²SCAN, so the three aren't independent. Scattering by free carriers is left out, and for dopants that give them the measured added resistivity is typically four times r²SCAN's. For other impurities r²SCAN's is typically off by a factor of 1.6, either way. Both missed our pass mark of 1.5. Defects nearly always lower the conductivity, so the tally of signs says little here."], "members": [{"member": "a charge of +1", "r²SCAN": 45.6, "HSE06": 44.9, "PBEsol": 45.3}, {"member": "a charge of −1", "r²SCAN": 70.4, "HSE06": 70.2, "PBEsol": 70.4}], "agreement": {"margin": 1.0, "all methods": {"on_each_member's_sign": {"agree": 2, "disagree": 0}, "on_each_pair's_order": {"agree": 1, "disagree": 0}}, "HSE06 against r²SCAN": {"on_each_member's_sign": {"agree": 2, "disagree": 0}, "on_each_pair's_order": {"agree": 1, "disagree": 0}, "mean_difference": -0.45, "mean_absolute_difference_as_percent_of_the_mean_size": 0.8, "mean_absolute_difference_in_changes_between_members_as_percent_of_their_mean_size": 2.0}, "PBEsol against r²SCAN": {"on_each_member's_sign": {"agree": 2, "disagree": 0}, "on_each_pair's_order": {"agree": 1, "disagree": 0}, "mean_difference": -0.15, "mean_absolute_difference_as_percent_of_the_mean_size": 0.3, "mean_absolute_difference_in_changes_between_members_as_percent_of_their_mean_size": 1.2}}}, {"quantity": "the guest's mean stiffness against being moved alone, as a change in per cent from that of the atom that it replaces", "methods_and_checks": ["Each value is from VASP's force constants in that method, our T-matrix for one defect, and phono3py's Boltzmann equation, with our own sum over the three lowest branches. HSE06 and PBEsol take part of their force constants from r²SCAN, so the three aren't independent. Scattering by free carriers is left out, and for dopants that give them the measured added resistivity is typically four times r²SCAN's. For other impurities r²SCAN's is typically off by a factor of 1.6, either way. Both missed our pass mark of 1.5."], "members": [{"member": "a charge of +1", "r²SCAN": 32.0, "HSE06": 35.0, "PBEsol": 31.0}, {"member": "a charge of −1", "r²SCAN": -39.0, "HSE06": -37.0, "PBEsol": -41.0}], "agreement": {"margin": 2.0, "all methods": {"on_each_member's_sign": {"agree": 2, "disagree": 0}, "on_each_pair's_order": {"agree": 1, "disagree": 0}}, "HSE06 against r²SCAN": {"on_each_member's_sign": {"agree": 2, "disagree": 0}, "on_each_pair's_order": {"agree": 1, "disagree": 0}, "mean_difference": 2.5, "mean_absolute_difference_as_percent_of_the_mean_size": 7.0, "mean_absolute_difference_in_changes_between_members_as_percent_of_their_mean_size": 1.4}, "PBEsol against r²SCAN": {"on_each_member's_sign": {"agree": 2, "disagree": 0}, "on_each_pair's_order": {"agree": 1, "disagree": 0}, "mean_difference": -1.5, "mean_absolute_difference_as_percent_of_the_mean_size": 4.2, "mean_absolute_difference_in_changes_between_members_as_percent_of_their_mean_size": 1.4}}}]}